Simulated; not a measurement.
{"formula": "AuZn4Ga", "space_group": "Imma", "property": "Mössbauer parameters", "of": {"nucleus": "197Au"}, "method": {"name": "r²SCAN", "program": "dft", "known_error": "Those of linear gold(I) were 11 to 38% too small, and those of square-planar gold(III) up to 1.9 mm/s off, most of all where the measured one is near zero."}, "notes": ["Spin–orbit coupling is left out, which can move the gradients at and beside Au. In our tests it moved some heavy elements' by next to nothing, and Bi's in Bi₂Se₃ by over half.", "The line was fitted to shifts from −1.47 to +2.45 mm/s, so one outside that range may be further off."], "values": {"sites": {"Au": {"isomer_shift_mm_per_s": null, "quadrupole_splitting_mm_per_s": -2.18, "Vzz_1e21_V_per_m2": -20.5, "asymmetry": 0.03, "Vzz_axis": "along b (towards a neighbouring Zn)"}}}, "structure": {"cell": {"a": 4.829, "b": 15.647, "c": 4.907}, "sites": [["Au", "4e", 0, 0.25, 0.474], ["Zn", "8h", 0, 0.0821, 0.4861], ["Zn", "8h", 0, 0.1659, 0.9724], ["Ga", "4a", 0, 0, 0]], "relaxed_in": "r²SCAN", "starting_structure": "a calculated one from the Alexandria database"}, "ground_state": {"method": "r²SCAN", "program": "dft", "energy_above_hull_meV_per_atom": 54, "magnetic_order": "none"}, "notes_on_the_results": {"notes": ["The parameters are for atoms at rest. Velocities are for the γ ray of 77.3 keV. The splitting has the sign of eQVzz, for the ground level's tabulated quadrupole moment Q of +547 mb (Stone, IAEA, INDC(NDS)-0833, 2021).", "At Au the isomer shift comes out as +2.55 mm/s.", "By Löwdin's projections in the DFT code, Au's d orbitals hold 9.76 electrons, and dxy + dx²−y² − (dxz + dyz)/2 − dz² is +0.02, with z along the axis of Vzz. These counts move charge from anions to cations, so they compare only between sites with like neighbours, and to about 0.03 electron. A positive imbalance makes Vzz more positive, but uneven p orbitals, which aren't counted, often outweigh it.", "The isomer shift is against a source in Pt, from the density at the nucleus by a straight line that is fitted to the measured shifts of 12 sites. It misses those by nearly a fifth of their range, so the shift isn't given as a value."]}, "run_times": {"this_property": ["r²SCAN single point with electric field gradients (12 atoms, 1,125 k-points): 80 s on 4 vCPUs (Intel Xeon).", "r²SCAN single point with electric field gradients on a coarser k-mesh as a check (12 atoms, 480 k-points): 24 s on 4 vCPUs (Intel Xeon).", "r²SCAN single point (12 atoms, 480 k-points): 34 s on 4 vCPUs (AMD EPYC).", "Together these used 9.2 vCPU-minutes."]}}